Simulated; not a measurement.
{"formula": "BiZrTaO6", "space_group": "P-31c", "property": "lattice thermal conductivity", "of": {"temperature_K": 600}, "method": {"name": "the phonons' Boltzmann equation with three-phonon, four-phonon and isotope scattering, and wave-like tunnelling between branches, on forces from r²SCAN", "program": "The DFT code, phono3py 4.13 and FourPhonon 1.3, with our own scripts for the force constants", "known_error": "In our tests near 300 K, some in PBEsol, crystals that were too anharmonic for this method or had imaginary modes came out at 0.3 to 4 times the measured value."}, "notes": ["The crystal is taken as perfectly ordered, and any mixing of its elements on one kind of site, as in a solid solution, would usually lower the conductivity, and greatly if their masses differ widely.", "Wavevectors q are in the reciprocal axes of the conventional cell.", "The vibrations are calculated without spin–orbit coupling, which can shift them with such heavy atoms.", "The remaining notes are on the crystal's structure and ground state.", "With spin–orbit coupling a gap in r²SCAN is usually too narrow, so it needn't be nearer the real one than the gap without."], "caution": "Some of these results are doubtful; see the notes after them.", "values": {"conductivity_W_per_m_K": null}, "structure": {"cell": {"a": 5.421, "c": 9.769}, "sites": [["Bi", "2b", 0, 0, 0], ["Zr", "2c", "1/3", "2/3", 0.25], ["Ta", "2d", "2/3", "1/3", 0.25], ["O", "12i", 0.0146, 0.3706, 0.639]], "relaxed_in": "r²SCAN", "starting_structure": "a calculated one from the Alexandria database"}, "ground_state": {"method": "r²SCAN", "program": "dft", "energy_above_hull_meV_per_atom": 77, "magnetic_order": "none"}, "notes_on_the_results": {"notes": ["The conductivity isn't settled, since at 600 K the calculated widths of its phonons are on average 15.2% of their frequencies, counting none as over 100%, and we trust this perturbation theory only up to 8%. Without four-phonon scattering, whose calculated rates are unsure once they are so high, the mean width would be 9.3%. The fitted force constants give no imaginary phonon.", "The solution itself came to 1.22 W/(m K), as a mean over directions. That and the figures below may be far off, and count as no values. In our tests, crystals that were too anharmonic mostly came out at 0.4 to 0.9 times their measured conductivities, but CuI at 4 times. The force constants were fitted to the forces in 78 randomly displaced supercells, with Born charges found by perturbation theory with r²SCAN.", "By direction, the solution came to 1.29 W/(m K) in the plane of a and b, and 1.08 along c.", "The heat capacity is 2.80 MJ/(m³ K). In displacements as large as classical thermal motion's, the cubic forces are 20% of the harmonic ones. The strongest bonds set that figure, which says little of a loosely held atom. Over all the modes, most of which carry little heat, the phonons' widths are on average 15.2% of their frequencies, and would be 9.3% without four-phonon scattering. Four-phonon collisions make 30% of the scattering of those that carry the heat.", "Half of the heat is carried by phonons below 186 cm⁻¹, and nine tenths below 449, in a spectrum that reaches 731 and whose widest gap runs from 683 to 722. Half is carried by free paths of over 0.44 nm, in modes that hold 11% of the heat capacity. Half is carried by phonons that are faster than 2.0 km/s, and half by those that live longer than 0.25 ps. These medians follow whichever modes still carry the heat, so more scattering can raise them.", "By frequency, in steps of 100 cm⁻¹ from zero, the shares of the heat are 34, 19, 19, 10, 11 and 5%, with 1% above 600. By branch, counted from the lowest at each wavevector, the first 6 carry 7, 8, 7, 2, 4 and 2%, and the other 48 together 70%.", "These are the 8 modes with the largest shares of the heat on this mesh of 405 wavevectors, each with its number of equivalent wavevectors, its frequency, speed and lifetime, and their joint share: branch 3 at q = (1/9, 0, 0), ×6, 48 cm⁻¹, 5.7 km/s, 0.80 ps, 3.2%; branch 2 at q = (1/9, 0, 1/5), ×12, 28 cm⁻¹, 2.4 km/s, 2.8 ps, 3.0%; branch 3 at q = (0, 0, 1/5), ×2, 30 cm⁻¹, 4.3 km/s, 2.6 ps, 1.8%; branch 2 at q = (1/9, 0, 0), ×6, 25 cm⁻¹, 2.6 km/s, 2.1 ps, 1.7%; branch 1 at q = (1/9, 0, 2/5), ×12, 37 cm⁻¹, 2.0 km/s, 2.0 ps, 1.3%; branch 1 at q = (1/9, 0, 0), ×6, 18 cm⁻¹, 1.7 km/s, 2.4 ps, 0.8%; branch 1 at q = (1/9, 0, 1/5), ×12, 26 cm⁻¹, 2.1 km/s, 0.84 ps, 0.8%; branch 3 at q = (1/9, 0, 1/5), ×12, 55 cm⁻¹, 4.5 km/s, 0.17 ps, 0.7%. The modes nearest Γ also stand for the longer waves that the mesh misses, so their shares, and those of the lowest frequencies, depend on the mesh. The four-phonon rates are sampled at random, so the lifetime and share of a mode that is scattered mostly that way can be far off.", "It would be 21% higher without four-phonon scattering, the same with one isotope of each element, and the same by relaxation times. Tunnelling between modes gives 69% of it, or 0.84 W/(m K), which is left out of the shares of the heat above. In grains of 100 nm, whose walls scatter every phonon, it is 1.22 W/(m K), or 100% as much. That includes 0.84 W/(m K) of tunnelling, which was calculated again with the walls' scattering added to the modes' widths. Of the heat in those grains, tunnelling aside, half is carried below 188 cm⁻¹ and nine tenths below 450, and the lowest three branches carry 22%. With tunnelling, the conductivity within such a grain is 1.29 W/(m K) along a, 1.29 along b and 1.08 along c. Tunnelling isn't calculated again for the mean values without four-phonon scattering and with one isotope of each element, but is held at 0.84 W/(m K).", "By the fitted force constants, the lowest optical mode at Γ is 61 cm⁻¹, moving the atoms mostly perpendicular to c, with 92% of its kinetic energy on Bi; and the lowest mode of the waves that double the cell, at M, is 26 cm⁻¹, with 75% of its kinetic energy on Bi and 15% on Zr. Under 40 cm⁻¹ the fit can be off by tens of cm⁻¹, and can hide a weak instability. A mode can be low because its atoms are heavy, so these shares needn't show which atom is held most loosely.", "At 600 K its phonons are strongly damped. Heat then also shifts their frequencies, which is left out, and can change the value by a third or more.", "A separate calculation of its harmonic spectrum, by frozen waves, found no imaginary mode at its own wavevectors.", "The remaining notes are on the crystal's structure and ground state.", "Without spin–orbit coupling, a wide gap in r²SCAN of an oxide of Bi is typically within about 10% of the measured edge of absorption."]}, "run_times": {"this_property": ["Drawing of randomly displaced supercells: 2 s on 4 vCPUs (Intel Xeon).", "r²SCAN single point, 76 runs: from 8 s (54 atoms, 2×2×2 k-mesh) to 22 s (90 atoms, 6 k-points) on 16 vCPUs (AMD EPYC), summing to 18 min.", "r²SCAN single point, 6 runs (54 atoms, 6 k-points): 21 to 25 s each on 4 vCPUs (AMD EPYC), summing to 2.3 min.", "r²SCAN DFPT permittivity and Born charges with their ground state (18 atoms, 48 k-points, further k-points of its own for the field's response): 20 s on 16 vCPUs (AMD EPYC).", "phono3py and FourPhonon, phonon Boltzmann transport with three-phonon scattering and randomly sampled four-phonon processes, after a fit of force constants to given forces (18 atoms, 405 three-phonon q-points): 5.9 min on 16 vCPUs (AMD EPYC).", "Together these used 6.7 vCPU-hours."]}}